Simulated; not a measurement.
{"formula": "ZrPtGa2", "space_group": "Cmcm", "property": "optical response and colour of a metal", "method": {"name": "r²SCAN", "program": "dft", "known_error": "In our tests on 21 metals, its reflectance near 633 nm missed the measured one by 4 percentage points in the median, but by 19 to 28 in copper, TiN and AuAl₂, and in an earlier test by 38 in VN."}, "notes": ["The spectrum is that of independent particles, without local fields or spin–orbit coupling. The free electrons' damping isn't calculated, but taken as 0.1 eV. The transitions between bands are smeared by 0.1 eV, and their lifetimes, which would smooth peaks and dips, are left out.", "A reflectance is a flat surface's at normal incidence, and the colour is that of its mirror reflection in daylight. They and ε are means over polarisations. The film is free-standing and has that mean ε, and the sunlight is AM1.5G. The sphere is far smaller than the wavelength, and a value for a range is a mean over photon energy. The dip is the lowest clear local minimum from 390 to 750 nm, and its place is only rough.", "The lowest plasmon is taken as the first energy at which ε₁ rises through zero with an ε₂ under 2, or under 5 if that zero is sharp. The strongest peak of energy loss can lie far higher. Over 8 eV ε₁ often grazes zero, so the plasmon can be many eV wide, and another zero could have counted. Its energy hasn't been tested against measurement."], "values": {"unscreened_plasma_energy_of_free_electrons_eV": 4.05, "least_unscreened_plasma_energy_over_polarisations_eV": 3.55, "polarisation_of_plasmon_and_onset": "along b", "lowest_plasmon_eV": 16.71, "interband_onset_eV": null, "reflectance_percent": {"450 nm": 54, "550 nm": 49, "633 nm": 53, "650 nm": 53}, "permittivity_at_633_nm": {"ε1": 3.1, "ε2": 21}, "dip_in_reflectance": {"wavelength_nm": 540, "reflectance_percent": 49}, "interband_ε2": {"0.5 eV": 18, "0.75 eV": 17, "1 eV": 19, "1.25 eV": 24, "1.5 eV": 33, "2 eV": 20, "3 eV": 16, "5 eV": 12}, "colour_CIELAB": {"L*": 76, "a*": 3, "b*": -3, "C*": 4}, "sunlight_absorbed_by_an_opaque_piece_percent": 46, "daylight_through_a_10_nm_film_percent": 22, "width_of_hyperbolic_range_eV": 0.0, "absorption_of_a_small_sphere_in_water_um2_per_um3": {"400 to 700 nm": 12, "700 to 1350 nm": 3.9}, "mean_interband_ε2_from_800_to_2500_nm": 22}, "structure": {"cell": {"a": 4.245, "b": 9.88, "c": 6.408}, "sites": [["Zr", "4c", 0, 0.0799, 0.25], ["Pt", "4c", 0, 0.7934, 0.25], ["Ga", "8f", 0, 0.3754, 0.0489]], "relaxed_in": "r²SCAN", "starting_structure": "a calculated one from the Alexandria database"}, "ground_state": {"method": "r²SCAN", "program": "dft", "energy_above_hull_meV_per_atom": 1, "magnetic_order": "none"}, "notes_on_the_results": {"notes": ["The free electrons' plasma energy is 4.05 eV (4.2 along a, 4.4 along b and 3.5 along c). The plasmon is given for light polarised along b, where the crystal conducts best. That polarisation's ε₁ first rises through zero at 0.85 eV, but with an ε₂ of 17 that is too damped to count as a plasmon. The lowest zero that is sharp, or has little loss, is the plasmon at 16.71 eV.", "Up to 8 eV, the mean ε₂ of the transitions between bands has a local peak of 34 at 1.5 eV. For light polarised along b, the ε₂ of the transitions between bands is already over 1 at 0.3 eV, the lowest energy that is looked at, so no onset is given. A clear window, in which it stays under 1 just above the plasmon, is looked for only where the plasmon lies under 5 eV.", "At 633 nm, depending on the polarisation, it reflects 53% along a, 50% along b and 54% along c, a contrast of 4 points.", "The absorption of a small sphere of it in water has no strong, clear peak between 0.5 and 5 eV, but rises to 44 μm² per μm³ by 5 eV. The sphere's plasmon needs ε₁ near −3.5 and a small ε₂.", "From 2.53 eV to 4.18 eV, ε₁ is negative for one polarisation and positive for another, and that is the widest of several such stretches. But to count as hyperbolic it has to be larger in size than ε₂ in both, and no such range is 0.05 eV wide. Within that stretch it comes nearest at 2.68 eV, where ε is 5.5 + 16i along a, −5.5 + 22i along b and 2.7 + 25i along c."]}, "run_times": {"this_property": ["r²SCAN single point with independent-particle optics (8 atoms, 480 k-points, 240-point k-mesh for the optics, 119 bands, k·p interpolation between the k-points): 1.7 min on 4 vCPUs (AMD EPYC)."]}}